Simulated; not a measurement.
{"formula": "Cu2P2O7", "space_group": "C2/c", "property": "surface energy and band edges", "of": {"face": "(0 0 1)", "termination": "Cu, with 2 O at 0.94 Å beneath it as cut"}, "method": {"name": "r²SCAN on a slab, with HSE06 for the band edges that are marked so", "program": "dft", "known_error": "Magnets with a gap are untested, and on ten faces of other crystals ionisation energies were on average 0.8 eV too low in r²SCAN and 0.4 eV off in HSE06, and up to 1.7 and 1.1 too low."}, "notes": ["The slab was started in the crystal's magnetic order, and no other was tried at the face.", "The band edges are the crystal's own, and leave out the face's states in the gap.", "The moments are sizes, for each element's outermost atoms, however deep those lie. Each is within a sphere whose radius is about 0.4 of its atom's shortest bond, so a change in that bond at the face changes the value by that alone.", "The cut parts a slightly buckled plane of atoms, and a face that ends in the whole plane can have very different values.", "The cut breaks 14.0 Cu–O (1.93 to 1.99 Å) bonds per nm², for the two new faces together.", "The slab's atoms weren't shaken in DFT, so any distortion that orders the orbitals at the face may have been missed. In our tests with a U on six faces whose ions have a choice of orbitals, shaking lowered two surface energies, by 12 and 23%.", "The slab is bare and stoichiometric. A learned potential (PET-OMat) chose its cut and starting positions, from which r²SCAN relaxed it, with its middle held. A reconstruction may have been missed.", "The remaining notes are on the crystal's structure and ground state.", "r²SCAN can choose the wrong magnetic order, or give one to a crystal that really has none."], "caution": "The crystal's structure or ground state is in some doubt; see the notes after the results.", "values": {"surface_energy_J_per_m2": 0.69, "ionisation_energy_eV": 7.09, "electron_affinity_eV": 5.48, "ionisation_energy_hse06_eV": 8.47, "electron_affinity_hse06_eV": 4.14, "gap_at_face_eV": 1.4, "empty_surface_states_below_conduction_bottom_eV": 0.21, "tensile_surface_stress_averaged_over_directions_N_per_m": -1.5, "outer_atoms_move_out_from_slab_middle_A": {"Cu": -0.81}, "moment_within_spheres_of_topmost_atoms_μB": {"Cu": 0.63}, "their_moment_within_spheres_in_the_crystal_μB": {"Cu": 0.72}}, "structure": {"cell": {"a": 7.034, "b": 8.111, "c": 9.225, "beta": 110.72}, "sites": [["Cu", "8f", 0.0244, 0.1867, 0.4915], ["P", "8f", 0.1925, 0.4887, 0.7067], ["O", "4e", 0, 0.5599, 0.25], ["O", "8f", 0.1277, 0.0009, 0.137], ["O", "8f", 0.164, 0.3509, 0.121], ["O", "8f", 0.2229, 0.3432, 0.6134]], "relaxed_in": "r²SCAN", "starting_structure": "a measured one from the Crystallography Open Database", "slab": {"atoms": 132, "thickness_A": 25.9, "surface_cell": {"a": 7.03, "b": 8.11, "gamma": 90.0}}}, "ground_state": {"method": "r²SCAN", "program": "dft", "energy_above_hull_meV_per_atom": 0, "magnetic_order": "antiferromagnetic"}, "notes_on_the_results": {"notes": ["The remaining notes are on the crystal's structure and ground state.", "Without a U, the gap in r²SCAN of a compound with moments on an open d shell can be several times too narrow."]}, "run_times": {"this_property": ["The learned potential PET-OMat, first guess at the structure, which DFT may not use (44 atoms): 12 s on 4 vCPUs (Intel Xeon).", "The learned potential PET-OMat, screening and relaxations of candidate slabs, 5 runs: from 9 s (at most 96 atoms) to 19 min (at most 200 atoms, 8 faces) on 16 vCPUs (AMD EPYC), summing to 34 min.", "r²SCAN relaxation in a fixed cell, 6 runs (spin-polarised, cell with vacuum): from 2.7 min (88 atoms, 6 k-points, 8 steps) to 11 min (176 atoms, 9 k-points, 7 steps) on 16 vCPUs (Intel Xeon), summing to 30 min.", "r²SCAN single point, 12 runs (spin-polarised): from 10 s (44 atoms, 3×3×3 k-mesh) to 6.7 min (176 atoms, 12 k-points, cell with vacuum) on 16 vCPUs (Intel Xeon), summing to 29 min.", "r²SCAN single point with band energies, 4 runs (spin-polarised): from 18 s (44 atoms, 20 k-points, bands at 1 k-point) to 10 min (176 atoms, 12 k-points, bands at 14 k-points, cell with vacuum) on 16 vCPUs (Intel Xeon), summing to 26 min.", "HSE06 single point with band energies (44 atoms, 20 k-points, bands at 3 k-points, spin-polarised): 66 s on 32 vCPUs (AMD EPYC).", "HSE06 single point, 3 runs (4 k-points, spin-polarised, cell with vacuum): from 5.6 min (88 atoms) to 12 min (132 atoms) on 16 vCPUs (Intel Xeon), summing to 27 min.", "Together these used 39 vCPU-hours.", "These runs were for 3 cuts of its faces together."]}}